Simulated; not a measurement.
{"formula": "Ba4PtGa3", "space_group": "Pmm2", "property": "phonon-limited electrical resistivity", "method": {"name": "Harmonic phonons and their coupling to the electrons by linear response in r²SCAN, without spin–orbit coupling, and then the Boltzmann equation, whose result our own script scales to the converged plasma energy", "program": "dft", "known_error": "In our tests it gave 0.35 to 1.6 times the measured resistivities of 37 compounds, and typically 0.85 times."}, "notes": ["The mesh of phonons stands for a supercell 12 Å wide. The electrons' smearing of 0.4 eV, with which the phonons were calculated, can hide a weak charge-density wave. For the sums over the Fermi surface, the phonons and their coupling were interpolated onto a much denser mesh.", "The resistivity that is given without an axis is the inverse of the conductivity's mean over directions, the mean free path is a mean too, and the plasma energy a root mean square.", "Spin–orbit coupling is left out, which may matter with Pt.", "In our tests on 20 superconductors, λ in r²SCAN was typically 1.5 times the value inferred from experiment."], "caution": "Some of these results are doubtful; see the notes after them.", "values": {"resistivity_300K_microohm_cm": 220, "resistivity_by_axis_300K_microohm_cm": {"a": 130, "b": 240, "c": 490}, "resistivity_rise_300K_percent_per_K": 0.34, "resistivity_77K_microohm_cm": 50, "resistivity_of_8nm_wire_along_best_of_three_axes_300K_microohm_cm": 140, "current_weighted_mean_free_path_300K_nm": 1.3, "drude_lifetime_300K_fs": 3.8, "electronic_thermal_conductivity_by_wiedemann_franz_300K_W_per_m_K": 3.4, "plasma_energy_eV": 2.4, "plasma_energy_by_axis_eV": {"a": 3.1, "b": 2.3, "c": 1.6}, "root_mean_square_fermi_speed_1e6_m_per_s": 0.28, "states_of_both_spins_at_fermi_level_per_eV_per_atom": 0.97, "electron_phonon_coupling_lambda": 1.1, "transport_electron_phonon_coupling": 1.14, "phonon_energy_below_which_half_of_the_transport_coupling_lies_meV": 6.0, "phonon_energy_below_which_half_of_the_resistivity_at_77K_lies_meV": 5.7}, "structure": {"cell": {"a": 4.499, "b": 5.187, "c": 11.531}, "sites": [["Ba", "1a", 0, 0, 0], ["Ba", "1b", 0, 0.5, 0.4815], ["Ba", "1c", 0.5, 0, 0.7017], ["Ba", "1d", 0.5, 0.5, 0.1966], ["Pt", "1a", 0, 0, 0.2908], ["Ga", "1b", 0, 0.5, 0.7937], ["Ga", "1c", 0.5, 0, 0.3865], ["Ga", "1d", 0.5, 0.5, 0.8993]], "relaxed_in": "r²SCAN", "starting_structure": "a calculated one from the Alexandria database"}, "ground_state": {"method": "r²SCAN", "program": "dft", "energy_above_hull_meV_per_atom": 44, "magnetic_order": "none"}, "notes_on_the_results": {"notes": ["In μΩ cm, the resistivity is 1207 times the transport coupling, λ_tr, over the square of the plasma energy in eV, times 0.99 for how fully 300 K excites the phonons, and times 0.95 for the rest: the current favours the states that scatter least, and the bands change within kT of the Fermi level. The rise with temperature and the value at 77 K are by Ziman's formula, which at 77 K lay 10 to 80% above the full Boltzmann equation in our tests.", "The mean free path is so short that a real crystal's resistivity would begin to saturate, below the value given. The wire is a square one along a, the best of three directions at right angles, whose walls scatter every electron diffusely. Wires in other directions may differ: in our two tests on cubic metals, they gave up to 7% more in NiAl, and about twice as much in ReO₃.", "The mean free path isn't scaled to the converged plasma energy, and its convergence with the mesh for the Fermi surface wasn't checked. With an eighth of the points on the mesh for the Fermi surface, the resistivity comes out within 1%, and the wire's differs by 1%. The density of states on the mesh for the Fermi surface is 4% above the converged one, so λ is probably about as much too high. The figure that is given for the states at the Fermi level is the converged one, and not the mesh's. The phonons' own mesh wasn't refined. The phonons were calculated directly at none of the wavevectors that would double the primitive cell, so an instability there could be missed."]}, "run_times": {"this_property": ["r²SCAN single point, 2 runs (8 atoms): 14 s (40 k-points) and 42 s (336 k-points) on 4 vCPUs (Intel Xeon).", "r²SCAN relaxation (8 atoms, 168 k-points, 5 steps): 32 s on 16 vCPUs (Intel Xeon).", "r²SCAN DFPT electron–phonon coupling with its ground state, Boltzmann resistivity and Eliashberg equations (8 atoms, 243 k-points, 9-point q-mesh, 4,608-point fine k- and q-mesh): 24 min on 60 vCPUs (Intel Xeon).", "Together these used 25 vCPU-hours."]}}